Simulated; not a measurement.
{"formula": "NaNpO(PO4)", "space_group": "C2/c", "property": "relaxed structure and formation energy", "method": {"name": "r²SCAN", "program": "dft", "known_error": "On compounds of Pa to Cm in our tests, with or without rVV10, it missed over 50 measured formation enthalpies by 0.07 to 0.08 eV per atom and 147 volumes by 2.2% on average."}, "notes": ["A learned potential took the relaxation's first steps, and DFT finished it. No distortion of lower symmetry was looked for, except any that an order of spins or orbitals brings, so the crystal may be unstable against one.", "The values with spin–orbit coupling rest on a further run, with no atom moved and the spins started along c. All the others leave it out. With Pa to Cm we haven't tested the coupling's effect on the formation energy against measurement, and it can differ much between functionals and between programs.", "The hull is built from a list of measured and predicted phases of these elements, in the same method. Most of those were relaxed by a learned potential and then loosely by DFT, which in a few left the potential's cell as it was.", "In our tests the cohesive energies of Th to Cm missed by up to 1 eV per atom.", "A label such as O1 counts that element's sites, in the structure's order.", "The formation energy is relative to bcc Na, α-Np, black P (measured enthalpies usually start from red P or else from white P, which lies higher) and O₂ molecules.", "Our list of phases has no other structure of this formula, so none was compared.", "A partly filled 5f shell has several states in r²SCAN, and a calculation can end in one that is up to 0.1 eV per atom above the lowest, with another gap and another ranking of the magnetic orders.", "The moments on neptunium are the spins alone, without the orbital moment, which opposes the spin and is usually as large or larger. The real moments on neptunium, and their order, may be quite different, or they may vanish.", "Neptunium has no stable isotope, so this crystal is radioactive.", "r²SCAN can choose the wrong magnetic order, or give one to a crystal that really has none."], "caution": "Some of these results are doubtful; see the notes after them.", "values": {"formation_energy_eV_per_atom": -2.886, "energy_above_hull_meV_per_atom": 21, "cohesive_energy_eV_per_atom": 5.76, "band_gap_eV": 1.29, "gap_is_direct": false, "least_direct_gap_eV": 1.36, "density_g_per_cm3": 5.34, "volume_Å3_per_atom": 14.42, "magnetic_order": "ferromagnetic", "kind_of_order_is_decided_in_this_method": false, "net_moment_μB_per_formula_unit": 3.0, "formation_energy_with_spin_orbit_eV_per_atom": -2.884, "band_gap_with_spin_orbit_eV": 1.21, "dimensions_of_bonding": 3, "is_polar": false, "nearest_neighbours_Å": {"P–O": 1.54, "Np–O": 2.1, "Na–O": 2.25}, "neighbours": {"Na": "7 O (3 at 2.25 to 2.42 and 4 at 2.75 to 3.02 Å) [2 more O at 3.53 Å]", "Np": "6 O (2 at 2.10, 2 at 2.31 and 2 at 2.33 Å) [NpO₆ octahedron, uneven bonds]", "P": "4 O (2 at 1.54 and 2 at 1.55 Å)", "O1": "2 Np at 2.10 Å and 1 Na at 2.25 Å", "O2": "1 P at 1.55 Å, 1 Np at 2.33 Å and 2 Na at 2.75 and 3.02 Å", "O3": "1 P at 1.54 Å, 1 Np at 2.31 Å and 1 Na at 2.42 Å"}, "shortest_distances_of_other_pairs_Å": {"Na–P": 3.0, "Na–Np": 3.62, "Np–Np": 3.89}, "lowest_mixture_of_other_formulas": [{"formula": "Na4P2O7", "space_group": "P2_12_12_1", "share_of_atoms": 0.406, "formation_energy_eV_per_atom": -2.422, "structure_is_from": "the Materials Project"}, {"formula": "Np2O(PO4)2", "space_group": "Cmce", "share_of_atoms": 0.406, "formation_energy_eV_per_atom": -3.029, "structure_is_by_analogy": true}, {"formula": "NpO2", "space_group": "Fm-3m", "share_of_atoms": 0.188, "formation_energy_eV_per_atom": -3.689, "structure_is_from": "the Materials Project"}], "energy_above_that_mixture_meV_per_atom": 21}, "structure": {"cell": {"a": 7.18, "b": 9.029, "c": 7.772, "beta": 113.69}, "sites": [["Na", "4e", 0, 0.3387, 0.25], ["Np", "4a", 0, 0, 0], ["P", "4e", 0, 0.6713, 0.25], ["O", "4e", 0, 0.0892, 0.25], ["O", "8f", 0.0954, 0.2298, 0.6444], ["O", "8f", 0.1618, 0.4314, 0.8908]], "relaxed_in": "r²SCAN", "before_relaxation": {"source": "a calculated one from the Alexandria database", "space_group": "C2/c", "cell": {"a": 7.334, "b": 9.091, "c": 7.817, "beta": 113.94}, "sites": [["Na", "4e", 0, 0.3357, 0.25], ["Np", "4a", 0, 0, 0], ["P", "4e", 0, 0.6684, 0.25], ["O", "4e", 0, 0.0843, 0.25], ["O", "8f", 0.0819, 0.2331, 0.6335], ["O", "8f", 0.1665, 0.4348, 0.8835]]}}, "notes_on_the_results": {"notes": ["Through its 7 O, Na shares edges with 2 Na, 4 Np and 1 P, and corners with 4 P. Through its 6 O, Np shares edges with 4 Na, and corners with 2 Np (Np–O–Np 135°) and 4 P. Through its 4 O, P shares an edge with 1 Na, and corners with 4 Na and 4 Np.", "The magnetic order is undecided, since the lowest states are too close to rank with confidence.", "The gap depends on the order: in r²SCAN and on the same k-points, another state, with opposed spins and no net moment, has a gap that is 0.05 eV wider.", "The band gap is indirect, from the zone-boundary point k = (0, 1, 0) to Γ. Both edges of the gap belong to the majority spin. The least direct gap within one spin lies at Γ. r²SCAN puts the filled 5f levels of neptunium too high and the empty ones too low, so the real gap may be much wider than r²SCAN's, as it was by 1.5 to 2 eV in our tests of three dioxides. Here k is in the reciprocal axes of the conventional cell."]}, "run_times": {"relaxation_and_ground_state": ["The learned potential PET-OMat, first guess at the structure, which DFT may not use (16 atoms): 10 s on 4 vCPUs (Intel Xeon).", "r²SCAN single point, 6 runs (16 atoms): from 23 s (45 k-points, light settings) to 1.7 min (4×4×4 k-mesh, spin-polarised, light settings) on 4 vCPUs (Intel Xeon), summing to 7.2 min.", "r²SCAN single point, 11 runs (spin-polarised): from 32 s (32 atoms, 24 k-points, light settings) to 5.8 min (32 atoms, 96 k-points) on 16 vCPUs (Intel Xeon), summing to 18 min.", "r²SCAN relaxation (16 atoms, 45 k-points, spin-polarised, 9 steps): 2.2 min on 16 vCPUs (Intel Xeon).", "r²SCAN single point with band energies, 2 runs (16 atoms, 192 k-points, spin-polarised): 98 s (bands at 107 k-points) and 1.7 min (bands at 41 k-points) on 16 vCPUs (Intel Xeon).", "r²SCAN single point with band energies (16 atoms, 30 k-points, bands at 14 k-points, spin-polarised): 1.9 min on 4 vCPUs (Intel Xeon).", "r²SCAN+SOC single point with band energies (16 atoms, 30 k-points, bands at 14 k-points): 2.1 min on 16 vCPUs (Intel Xeon).", "Together these used 7.3 vCPU-hours."]}}